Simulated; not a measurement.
{"formula": "YNiZnGe2", "space_group": "I-4m2", "property": "optical response and colour of a metal", "method": {"name": "r²SCAN", "program": "dft", "known_error": "In our tests on 21 metals, its reflectance near 633 nm missed the measured one by 4 percentage points in the median, but by 19 to 28 in copper, TiN and AuAl₂, and in an earlier test by 38 in VN."}, "notes": ["The spectrum is that of independent particles, without local fields or spin–orbit coupling. The free electrons' damping isn't calculated, but taken as 0.1 eV. The transitions between bands are smeared by 0.1 eV, and their lifetimes, which would smooth peaks and dips, are left out.", "A reflectance is a flat surface's at normal incidence, and the colour is that of its mirror reflection in daylight. They and ε are means over polarisations. The film is free-standing and has that mean ε, and the sunlight is AM1.5G. The sphere is far smaller than the wavelength, and a value for a range is a mean over photon energy.", "The lowest plasmon is taken as the first energy at which ε₁ rises through zero with an ε₂ under 2, or under 5 if that zero is sharp. The strongest peak of energy loss can lie far higher. Over 8 eV ε₁ often grazes zero, so the plasmon can be many eV wide, and another zero could have counted. Its energy hasn't been tested against measurement."], "values": {"unscreened_plasma_energy_of_free_electrons_eV": 4.11, "least_unscreened_plasma_energy_over_polarisations_eV": 3.56, "polarisation_of_plasmon_and_onset": "across c", "lowest_plasmon_eV": 15.81, "interband_onset_eV": 0.49, "reflectance_percent": {"450 nm": 45, "550 nm": 45, "633 nm": 49, "650 nm": 51}, "permittivity_at_633_nm": {"ε1": -0.21, "ε2": 16}, "interband_ε2": {"0.5 eV": 1.9, "0.75 eV": 25, "1 eV": 48, "1.25 eV": 29, "1.5 eV": 28, "2 eV": 15, "3 eV": 14, "5 eV": 12}, "plasmonic_quality_−ε1/ε2_at_633_nm": 0.01, "colour_CIELAB": {"L*": 73, "a*": 2, "b*": 0, "C*": 2}, "sunlight_absorbed_by_an_opaque_piece_percent": 46, "daylight_through_a_10_nm_film_percent": 30, "width_of_hyperbolic_range_eV": 0.07, "absorption_of_a_small_sphere_in_water_um2_per_um3": {"400 to 700 nm": 15, "700 to 1350 nm": 5.0}, "mean_interband_ε2_from_800_to_2500_nm": 29}, "structure": {"cell": {"a": 4.012, "c": 10.41}, "sites": [["Y", "2a", 0, 0, 0], ["Ni", "2c", 0, 0.5, 0.25], ["Zn", "2d", 0, 0.5, 0.75], ["Ge", "4e", 0, 0, 0.3814]], "relaxed_in": "r²SCAN", "starting_structure": "a calculated one from the Alexandria database"}, "ground_state": {"method": "r²SCAN", "program": "dft", "energy_above_hull_meV_per_atom": 22, "magnetic_order": "none"}, "notes_on_the_results": {"notes": ["The free electrons' plasma energy is 4.11 eV (4.4 across c and 3.6 along c). The plasmon is given for light polarised across c, where the crystal conducts best. That polarisation's ε₁ first rises through zero at 0.65 eV, but with an ε₂ of 13 that is too damped to count as a plasmon. The lowest zero that is sharp, or has little loss, is the plasmon at 15.81 eV.", "Up to 8 eV, the mean ε₂ of the transitions between bands has a local peak of 53 at 1.0 eV. For light polarised across c, the ε₂ of the transitions between bands first reaches 1 at 0.49 eV. A clear window, in which it stays under 1 just above the plasmon, is looked for only where the plasmon lies under 5 eV.", "At 633 nm, by axis, ε is 0.26 + 14i across c and −1.1 + 19i along c. Depending on the polarisation, it reflects 47% across c and 54% along c, a contrast of 7 points.", "The absorption of a small sphere of it in water has no strong, clear peak between 0.5 and 5 eV, but rises to 42 μm² per μm³ by 5 eV. The sphere's plasmon needs ε₁ near −3.5 and a small ε₂.", "From 0.51 eV to 0.58 eV the crystal is hyperbolic: ε₁ is negative for one polarisation and positive for another, and in both larger in size than ε₂. The loss matters least at 0.55 eV, where ε is −22 + 13i across c and 24 + 14i along c. Its lower end is set by the positive ε₁, and just beyond it ε is 11 + 13i along c. Its upper end is set by the negative ε₁, and just beyond it ε is −12 + 12i across c."]}, "run_times": {"this_property": ["r²SCAN single point with independent-particle optics (5 atoms, 864 k-points, 71 bands, k·p interpolation between the k-points): 65 s on 4 vCPUs (AMD EPYC)."]}}